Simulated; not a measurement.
{"formula": "LaTiO2N", "space_group": "I2_12_12_1", "property": "band gap", "method": {"name": "HSE06, without phonons or spin–orbit coupling, but for the values that name the coupling", "program": "dft", "known_error": "In our tests on 25 oxides of early transition metals to which it gave 2 to 4 eV, HSE06 missed the measured gap, mostly an edge of absorption, by 0.4 eV on average, and was usually too wide."}, "notes": ["HSE06's band edges were sought on its k-mesh, at points where the ground state's bands lie at or near their edges, and where its own levels pointed to a narrower gap. So a place that symmetry doesn't fix is usually taken from those bands, and is only rough.", "Coordinates of k are in the reciprocal axes of the conventional cell."], "structure": {"cell": {"a": 5.614, "b": 5.629, "c": 7.778}, "sites": [["La", "4b", 0.25, 0.0072, 0], ["Ti", "4a", 0.7302, 0, 0.25], ["O", "4b", 0.25, 0.5727, 0], ["O", "4c", 0, 0.25, 0.2062], ["N", "4c", 0, 0.25, 0.7849]], "relaxed_in": "r²SCAN", "starting_structure": "a calculated one from the Materials Project"}, "values": {"band_gap_eV": 2.29, "gap_type": "indirect", "valence_top_at": "near k = (0, 0, 0.41)", "conduction_bottom_at": "Γ", "least_direct_gap_eV": 2.32, "least_direct_gap_at": "Γ", "band_gap_with_spin_orbit_eV": 2.28}, "ground_state": {"method": "r²SCAN", "program": "dft", "energy_above_hull_meV_per_atom": 0, "band_gap_eV": 1.6, "magnetic_order": "none"}, "notes_on_the_results": {"notes": ["The gap with spin–orbit coupling is HSE06's, less the 0.01 eV that the coupling takes from the gap in r²SCAN on this structure."]}, "run_times": {"this_property": ["HSE06 single point with band energies (10 atoms, 4×4×4 k-mesh, bands at 5 k-points): 22 s on 16 vCPUs (AMD EPYC).", "r²SCAN+SOC single point with band energies (10 atoms, 4×4×4 k-mesh, with a search for the band edges over many further k-points): 17 s on 16 vCPUs (AMD EPYC).", "Together these used 10 vCPU-minutes.", "Of these, the runs added for a study of the band edges with spin–orbit coupling (methods run: r²SCAN+SOC) used 4.5 vCPU-minutes.", "A calculation may also rest on runs that weren't added for it."]}}